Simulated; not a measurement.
{"formula": "CeIr5", "space_group": "P6/mmm", "property": "Bader charges", "method": {"name": "r²SCAN, with Bader's analysis of the density", "program": "our DFT code", "known_error": "In our tests on over 100 crystals, our DFT code's and VASP's mean charges of an element differed by 0.01 e in the median, and by about 0.3 e at most, in perchlorates, where our DFT code's match a calculation with all the electrons."}, "notes": ["A Bader charge is not an oxidation state: in a salt it's usually smaller, and in an alloy it also counts how the atoms share the space.", "Our own script averages the atoms' charges, and gives any maximum of the density on a bond between two like atoms of a non-metal or metalloid to those atoms.", "Electrons between the atoms, as in an electride, count as an atom's unless the density has a maximum there.", "The values leave out spin–orbit coupling.", "The remaining notes are on the crystal's structure and ground state.", "r²SCAN leaves the 4f electron of trivalent Ce at the Fermi level, which can make an insulator a metal. A partly filled 4f shell has several states in r²SCAN, and a calculation can end in one that is up to 0.1 eV per atom above the lowest."], "caution": "The crystal's structure or ground state is in some doubt; see the notes after the results.", "structure": {"cell": {"a": 5.264, "c": 4.335}, "sites": [["Ce", "1a", 0, 0, 0], ["Ir", "2c", "1/3", "2/3", 0], ["Ir", "3g", 0.5, 0, 0.5]], "relaxed_in": "r²SCAN", "starting_structure": "a measured one from the Crystallography Open Database"}, "values": {"mean_charges_e": {"Ce": 1.73, "Ir": -0.35}, "mean_basin_volumes_Å3": {"Ce": 18.1, "Ir": 17.2}}, "ground_state": {"method": "r²SCAN", "program": "our DFT code", "energy_above_hull_meV_per_atom": 59, "magnetic_order": "ferromagnetic", "kind_of_order_is_decided_in_this_method": false}, "notes_on_the_results": {"notes": ["The remaining notes are on the crystal's structure and ground state.", "The magnetic order is undecided, since the lowest states are too close to rank with confidence. DFT often gives a metal weak moments that the real one lacks, so this one's may not be real."]}, "run_times": {"this_property": ["Our DFT code, r²SCAN single point with Bader charges (6 atoms, 1,200 k-points, spin-polarised): 2.1 min on 4 vCPUs (AMD EPYC)."]}}